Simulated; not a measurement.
{"formula": "Pd6PtGe", "space_group": "Cmmm", "property": "Bader charges", "method": {"name": "r²SCAN, with Bader's analysis of the density", "program": "our DFT code", "known_error": "In our tests on over 100 crystals, our DFT code's and VASP's mean charges of an element differed by 0.01 e in the median, and by about 0.3 e at most, in perchlorates, where our DFT code's match a calculation with all the electrons."}, "notes": ["Sites are numbered by element in the order of the structure's list, and are given only where an element's atoms differ by 0.05 e or more.", "A Bader charge is not an oxidation state: in a salt it's usually smaller, and in an alloy it also counts how the atoms share the space.", "Our own script averages the atoms' charges, and gives any maximum of the density on a bond between two like atoms of a non-metal or metalloid to those atoms.", "Electrons between the atoms, as in an electride, count as an atom's unless the density has a maximum there.", "The values leave out spin–orbit coupling."], "structure": {"cell": {"a": 7.318, "b": 8.217, "c": 3.978}, "sites": [["Pd", "4e", 0.25, 0.25, 0], ["Pd", "4h", 0.288, 0, 0.5], ["Pd", "4j", 0, 0.2224, 0.5], ["Pt", "2a", 0, 0, 0], ["Ge", "2b", 0.5, 0, 0]], "relaxed_in": "r²SCAN", "starting_structure": "a calculated one from the Alexandria database"}, "values": {"mean_charges_e": {"Pd": -0.05, "Pt": -0.26, "Ge": 0.55}, "charges_of_unlike_sites_e": {"Pd1": -0.05, "Pd2": -0.09, "Pd3": -0.01}, "mean_basin_volumes_Å3": {"Pd": 14.9, "Pt": 17.1, "Ge": 13.1}}, "ground_state": {"method": "r²SCAN", "program": "our DFT code", "energy_above_hull_meV_per_atom": 52, "magnetic_order": "none"}, "run_times": {"this_property": ["Our DFT code, r²SCAN single point with Bader charges (8 atoms, 792 k-points): 37 s on 4 vCPUs (AMD EPYC)."]}}